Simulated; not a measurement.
{"formula": "Ba2SnIr3O12", "space_group": "C2", "property": "orbital make-up of the electronic states", "method": {"name": "r²SCAN, with Löwdin's projections of the states", "program": "our DFT code", "known_error": "In our tests on 61 crystals, our DFT code and VASP agreed within 0.05 eV on a centre and 1 point on a share nine times in ten, but another choice of orbitals often changes a share by 10 to 60% of itself, and typically moves a centre by 0.1 eV, or by 0.3 for an early metal's d and 0.7 for a metal's p."}, "notes": ["Our DFT code projects the states on free atoms' orbitals, made orthogonal by Löwdin's method, and our own script averages over energy, so counts and shares are approximate.", "A shell's centre is the mean energy of the middle 80% of its filled states, over all its element's atoms, and its marks are the means around their 10% and 90% points. Its count includes its share of the bonds, so a formally empty shell has one too.", "What a shell has below the lowest energy that is counted, as in the 2s bands of N, O and F, is left out, so its count can be short.", "Energies are from the valence-band top, and states are counted down to −12 eV, or −17 for Ba 5p and Sn 5s. A shell may have gaps between its marks, so its centre is a mean and needn't be a level. Weight in a distant band can pull a mark far out, and the centre too.", "The shares of the highest filled and the lowest empty state are means over any states that are degenerate with them. Those within 0.3 eV can differ, since a flatter band nearby can outweigh that state.", "The rest of the states lies in shells that aren't named, such as most elements' outer s, or in no orbital, as between the atoms. Most metals' empty p shells aren't projected on, so their neighbours' counts and shares take in part of that weight.", "The empty d shell of Ba is projected on for the shares, and not for the counts.", "The d shell of Ba is wide enough to take in part of the neighbours' states, so its weight in the filled states can be too high.", "These states are calculated without spin–orbit coupling, which would split Ba 5p, Ir 5d and Sn 5p, and could mix or swap the make-up of the band edges.", "The remaining notes are on the crystal's structure and ground state.", "The ground state's band edges weren't searched for again with spin–orbit coupling, so its gap with that may be too wide. The ground state's two gaps alone don't show whether spin–orbit coupling has inverted the bands.", "With spin–orbit coupling a gap in r²SCAN is usually too narrow, unless the bands are inverted, so it needn't be nearer the real one than the gap without.", "The magnetic orders were compared without spin–orbit coupling, which is strong on Ir, and can change which is lowest.", "r²SCAN can choose the wrong magnetic order, or give one to a crystal that really has none."], "caution": "The crystal's structure or ground state is in some doubt; see the notes after the results.", "structure": {"cell": {"a": 12.383, "b": 7.115, "c": 7.253, "beta": 125.75}, "sites": [["Ba", "4c", 0.1083, 0, 0.3567], ["Sn", "2a", 0, 0.5673, 0], ["Ir", "2b", 0, 0.5768, 0.5], ["Ir", "4c", 0.2478, 0.3282, 0.0053], ["O", "4c", 0.0874, 0.5951, 0.3462], ["O", "4c", 0.1143, 0.7838, 0.6752], ["O", "4c", 0.1149, 0.386, 0.6949], ["O", "4c", 0.1213, 0.7944, 0.0588], ["O", "4c", 0.1333, 0.3527, 0.102], ["O", "4c", 0.177, 0.0776, 0.8972]], "relaxed_in": "r²SCAN", "starting_structure": "a calculated one from the Alexandria database"}, "values": {"filled_shells": {"Ba 5p": {"electrons_per_atom": 5.9, "centre_eV": -12.2, "lower_mark_eV": -12.3, "upper_mark_eV": -12.1}, "Sn 5s": {"electrons_per_atom": 0.6, "centre_eV": -7.18, "lower_mark_eV": -8.4, "upper_mark_eV": -3.4}, "Sn 5p": {"electrons_per_atom": 0.8, "centre_eV": -4.83, "lower_mark_eV": -7.0, "upper_mark_eV": -2.2}, "Ir 5d": {"electrons_per_atom": 6.2, "centre_eV": -4.58, "lower_mark_eV": -7.8, "upper_mark_eV": -0.4}, "O 2p": {"electrons_per_atom": 4.9, "centre_eV": -3.57, "lower_mark_eV": -7.1, "upper_mark_eV": -1.1}}, "shares_within_0.3_eV_of_the_valence_band_top_percent": {"O 2p": 49, "Ir 5d": 46, "Ba 5d": 2, "the rest": 3}, "shares_within_0.3_eV_of_the_conduction_band_bottom_percent": {"Ir 5d": 51, "O 2p": 42, "Ba 5d": 2, "Sn 5s": 1, "the rest": 3}, "shares_of_the_highest_filled_state_percent": {"Ir 5d": 52, "O 2p": 42, "Ba 5d": 2, "the rest": 3}, "shares_of_the_lowest_empty_state_percent": {"Ir 5d": 55, "O 2p": 38, "Ba 5d": 2, "the rest": 5}}, "ground_state": {"method": "r²SCAN", "program": "our DFT code", "energy_above_hull_meV_per_atom": 86, "magnetic_order": "antiferromagnetic"}, "notes_on_the_results": {"notes": ["The highest energy at which Ba 5p holds most of the states is −12.06 eV, and the next band begins 3.05 eV above that.", "The remaining notes are on the crystal's structure and ground state.", "The crystal's relaxation began in space group R-3m with 18 atoms in the primitive cell, and didn't keep that symmetry.", "Without a U, the gap in r²SCAN of a compound with moments on an open d shell can be several times too narrow."]}, "run_times": {"this_property": ["Our DFT code, r²SCAN single point with density of states, 2 runs (36 atoms, 75 k-points, 500-point k-mesh for the density of states, spin-polarised): 5.3 to 6.0 min each on 16 vCPUs (AMD EPYC).", "Of these, the runs added for the analysis of the shells (methods run: r²SCAN) used 95 vCPU-minutes.", "Of these, the runs added for the analysis of the band edges (methods run: r²SCAN) used 85 vCPU-minutes.", "A calculation may also rest on runs that weren't added for it."]}}